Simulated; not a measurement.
{"formula": "TiNI", "space_group": "Pmmn", "property": "point defect", "of": {"defect": "Ce on Ti's site"}, "method": {"name": "HSE06 supercell at one k-point, with the atoms held where r²SCAN+rVV10 left them after a search in PBEsol, and corrected for its size", "program": "VASP 6.6.1, with our DFT code for the band gap and the permittivities, and pydefect 0.10.1 for the correction", "known_error": "Levels of a 4f shell weren't checked against measurement, but in r²SCAN Eu's lay 1.1 and 2.9 eV nearer the valence band, in two crystals, than an empirical model of spectra puts them; those tests had no host whose gap r²SCAN closes."}, "notes": ["VASP then ran HSE06 on two of the defect's structures and on the perfect cell, with the atoms held. Those are the states that were stable in r²SCAN or might become so, with any other spin that lay lowest in PBEsol but that neither of the two could hold, and the hybrid hasn't tested any other charge. The valence-band top is the perfect cell's highest level, moved by r²SCAN's step from its k-point to the true top, and the gap of 0.5 eV is HSE06's by our DFT code. Spin–orbit coupling is left out, and may narrow that gap by up to a few tenths of an eV.", "An electron that might trap itself beside it wasn't sought. This Ce has no valence electron left to give once the defect's charge is 0, so at +2 the further holes are on the host's atoms. Only the nearest neighbours are listed, so longer bonds may be left out."], "caution": "Some of these results are doubtful; see the notes after them.", "values": {"host_band_gap_eV": 0.55, "stable_charges": [2, 0], "further_charges_may_be_stable": true, "transition_levels": [{"charges": "+2/0", "above_valence_band_eV": 0.08, "below_conduction_band_eV": 0.47}]}, "structure": {"origin_choice": 2, "cell": {"a": 3.521, "b": 3.928, "c": 9.026}, "sites": [["Ti", "2a", 0.25, 0.25, 0.0777], ["N", "2b", 0.25, 0.75, 0.0342], ["I", "2b", 0.25, 0.75, 0.6796]], "relaxed_in": "r²SCAN+rVV10", "starting_structure": "a measured one from the Crystallography Open Database"}, "ground_state": {"method": "r²SCAN+rVV10", "program": "our DFT code", "energy_above_hull_meV_per_atom": 0, "magnetic_order": "none"}, "notes_on_the_results": {"notes": ["Charges from +2 to −2 were calculated, in a supercell of 48 atoms whose images lie 10.6 Å apart. There, at one mean-value k-point, away from Γ, VASP relaxed 16 defect structures with PBEsol, and then, with r²SCAN+rVV10, the best at each charge that the defect held. A relaxation stops, often at its first step in the second functional, once it is predicted to gain under 4 meV more in the first or 8 meV in the second, and that gain is counted. One that runs out of steps may have up to 50 meV left. The size correction (after Kumagai and Oba) uses a static permittivity of 7 to 73 by axis, from our DFT code's perturbation theory with r²SCAN. That functional gives this crystal a direct gap of only 0.07 eV, so the permittivity is a rough one, from a coarse k-mesh that avoids the points of high symmetry.", "As the Fermi level rises through the gap, the defect's charge goes from +2 to 0. (+2/0) lies 0.08 eV above the valence-band top and 0.47 eV below the conduction-band bottom. It takes more than one electron at once, and there the charge +1 lies at most 0.08 eV higher (which is what a free hole adds to the charge of 0), so the size of any negative U isn't known. No negative state was found to be stable in the gap.", "Counting from the valence-band top, the study from r²SCAN+rVV10's energies, in the same gap, has (+2/0) at 0.02 eV.", "At a charge of 0, it has 4 N at 2.22 to 2.30 Å and 2 I at 2.97 Å, where Ti had 4 N at 2.00 to 2.03 Å and 2 I at 2.81 Å, and lies 0.4 Å off the site. At a charge of +2, it has 4 N at 2.18 to 2.29 Å and 2 I at 3.16 Å, where Ti had 4 N at 2.00 to 2.03 Å and 2 I at 2.81 Å, and lies 0.4 Å off the site, and 2 I atoms have moved 0.7 Å away from the defect's site.", "At a charge of +2 at least one starting structure didn't settle, or rearranged the whole cell, and is left out. Where Ce has a partly filled d or f shell, its levels are less sure, since its structures and spins come from semilocal functionals, and a hybrid too can misplace such a shell. Spin–orbit coupling is left out, though it is strong in the f shell of Ce. That near the valence-band top, and at so high a charge, (+2/0) may not lie in the gap at all, given the error of the correction for the cell's size.", "The remaining notes are on the crystal's structure and ground state.", "In r²SCAN+rVV10, a gap as narrow as this crystal's is often half the real one, or less."]}, "run_times": {"this_property": ["Our DFT code, r²SCAN single point, 2 runs (6 atoms): 8 s (80 k-points) and 13 s (720 k-points) on 4 vCPUs (AMD EPYC).", "Our DFT code, r²SCAN single point with band energies (6 atoms, 336 k-points, bands at 303 k-points): 7 s on 16 vCPUs (AMD EPYC).", "Our DFT code, r²SCAN single point with band energies, 2 runs (6 atoms, 336 k-points): 9 s (bands at 4 k-points) and 14 s (bands at 15 k-points) on 4 vCPUs (AMD EPYC).", "Our DFT code, HSE06 single point with band energies, 2 runs (6 atoms, 120 k-points): 52 s (bands at 2 k-points) and 69 s (bands at 4 k-points) on 16 vCPUs (AMD EPYC).", "Our DFT code, HSE06 single point (6 atoms, 120 k-points): 35 s on 16 vCPUs (AMD EPYC).", "Our DFT code, r²SCAN single point with band energies (6 atoms, 160 k-points, bands at 4 k-points): 9 s on 4 vCPUs (AMD EPYC).", "Our DFT code, r²SCAN DFPT permittivity and Born charges with their ground state (6 atoms, 64 k-points): 3.2 min on 4 vCPUs (AMD EPYC).", "Our DFT code, r²SCAN DFPT Γ-point phonons with their ground state (6 atoms, 64 k-points): 6.9 min on 4 vCPUs (AMD EPYC).", "pydefect, finite-size charge corrections, 15 runs: 2 to 3 s each on 4 vCPUs, summing to 32 s.", "Its runs, timed or not, include those on the perfect crystal, and the semilocal search for the defect's structures."]}}